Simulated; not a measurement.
{"formula": "La6CoGe2S14", "space_group": "P3", "property": "band gap and magnetic moments under pressure", "method": {"name": "r²SCAN, from cells of slightly less and more volume with the shape and atoms relaxed, at 0 K", "program": "dft", "known_error": "In our tests of r²SCAN on nine mostly stiff crystals without moments, the gap's dE/d ln V was on average 1.0 eV from the measured one and its dE/dP 7 meV per GPa, though a soft crystal's error per GPa can be many times that, and those tests say nothing of a magnet's slopes."}, "notes": ["The remaining notes are on the crystal's structure and ground state.", "r²SCAN can choose the wrong magnetic order, or give one to a crystal that really has none."], "caution": "The crystal's structure or ground state is in some doubt; see the notes after the results.", "structure": {"cell": {"a": 10.347, "c": 5.85}, "sites": [["La", "3d", 0.1266, 0.3549, 0], ["La", "3d", 0.3555, 0.2302, 0.4986], ["Co", "1a", 0, 0, 0.7328], ["Ge", "1b", "1/3", "2/3", 0.5854], ["Ge", "1c", "2/3", "1/3", 0.0792], ["S", "1b", "1/3", "2/3", 0.2129], ["S", "1c", "2/3", "1/3", 0.7071], ["S", "3d", 0.0836, 0.2401, 0.4997], ["S", "3d", 0.1073, 0.5849, 0.7324], ["S", "3d", 0.2396, 0.1533, 0.9664], ["S", "3d", 0.5206, 0.1076, 0.2272]], "relaxed_in": "r²SCAN", "starting_structure": "a guess, made by putting other elements into another crystal's structure, and relaxing or resizing it with learned potentials"}, "values": {"gap_slope_with_pressure_meV_per_GPa": -28.4, "gap_slope_with_log_volume_eV": 1.8, "least_direct_gap_slope_with_log_volume_eV": 1.46, "log_moment_slope_with_log_volume": -0.02, "hydrostatic_bulk_modulus_GPa": 63.4}, "ground_state": {"method": "r²SCAN", "program": "dft", "energy_above_hull_meV_per_atom": 0, "band_gap_eV": 1.34, "magnetic_order": "ferromagnetic", "kind_of_order_is_decided_in_this_method": false}, "notes_on_the_results": {"notes": ["With 2% less and more volume (steps of 0.02 in ln V), and the shape and atoms relaxed, in the same magnetic order, the pressure changes by +1.32 and −1.21 GPa, which is a bulk modulus of 63.4 GPa. Each 1% of volume changes a by 0.32% and c by 0.37%.", "The r²SCAN gap changes by −37 meV when squeezed and by +35 meV when stretched, so dE/d ln V is 1.80 eV and dE/dP is −28.4 meV per GPa.", "The least direct gap changes by −30 meV when squeezed and by +29 meV when stretched, so its dE/d ln V is 1.46 eV and its dE/dP is −23.1 meV per GPa.", "The integral of the spin density's size, which is 0.14 μB per atom, changes by +0.05% when squeezed and by −0.04% when stretched, so d ln m/d ln V is −0.02. The net moment doesn't change.", "The remaining notes are on the crystal's structure and ground state.", "The magnetic order is undecided, since the lowest states are too close to rank with confidence.", "Without a U, the gap in r²SCAN of a compound with moments on an open d shell can be several times too narrow."]}, "run_times": {"this_property": ["r²SCAN relaxation in a fixed cell, 7 runs (23 atoms, 112 k-points, spin-polarised): from 61 s (3 steps) to 2.2 min (5 steps) on 16 vCPUs (AMD EPYC), summing to 10 min.", "r²SCAN single point with band energies, 3 runs (23 atoms, 112 k-points, bands at 28 k-points, spin-polarised): 50 to 54 s each on 16 vCPUs (AMD EPYC), summing to 2.6 min.", "Together these used 3.4 vCPU-hours."]}}